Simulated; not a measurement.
{"formula": "Sm11Ni4In9", "space_group": "Cmmm", "property": "orbital make-up of the electronic states", "method": {"name": "r²SCAN, with Löwdin's projections of the states", "program": "our DFT code", "known_error": "In our tests on 61 crystals, our DFT code and VASP agreed within 0.05 eV on a centre and 1 point on a share nine times in ten, but another choice of orbitals often changes a share by 10 to 60% of itself, and typically moves a centre by 0.1 eV, or by 0.3 for an early metal's d and 0.7 for a metal's p."}, "notes": ["Our DFT code projects the states on free atoms' orbitals, made orthogonal by Löwdin's method, and our own script averages over energy, so counts and shares are approximate.", "A shell's centre is the mean energy of the middle 80% of its filled states, over all its element's atoms, and its marks are the means around their 10% and 90% points. Its count includes its share of the bonds, so a formally empty shell has one too.", "Energies are from the Fermi level, and states are counted down to −12 eV, or −17 for Sm 5d, In 5s and In 5p. A shell may have gaps between its marks, so its centre is a mean and needn't be a level. Weight in a distant band can pull a mark far out, and the centre too.", "Densities of states are of both spins, and are converged to about 5%, except beside narrow peaks and in dips. Those at the Fermi level are averaged over about 0.1 eV, so beside a steep edge they take in its tail.", "The rest of the states lies in shells that aren't named, such as most elements' outer s, or in no orbital, as between the atoms. Most metals' empty p shells aren't projected on, so their neighbours' counts and shares take in part of that weight.", "The d shell of Sm is wide enough to take in part of the neighbours' states, so its weight in the filled states and at the Fermi level can be too high.", "These states are calculated without spin–orbit coupling, which would split In 5p.", "The remaining notes are on the crystal's structure and ground state.", "Sm is calculated as trivalent, with its 4f electrons held in the core, so their moment and levels are left out. Its PAW file is pslibrary's, regenerated with an added f projector that was set by agreement with VASP."], "structure": {"cell": {"a": 14.632, "b": 21.932, "c": 3.703}, "sites": [["Sm", "2a", 0, 0, 0], ["Sm", "4g", 0.3131, 0, 0], ["Sm", "4i", 0, 0.1617, 0], ["Sm", "4i", 0, 0.3747, 0], ["Sm", "8p", 0.2477, 0.169, 0], ["Ni", "8q", 0.1528, 0.3985, 0.5], ["In", "2c", 0.5, 0, 0.5], ["In", "8q", 0.1028, 0.2648, 0.5], ["In", "8q", 0.1502, 0.0699, 0.5]], "relaxed_in": "r²SCAN", "starting_structure": "a calculated one from the Materials Project"}, "values": {"filled_shells": {"Sm 5d": {"electrons_per_atom": 2.2, "centre_eV": -1.95, "lower_mark_eV": -5.0, "upper_mark_eV": -0.3}, "Ni 3d": {"electrons_per_atom": 8.9, "centre_eV": -1.88, "lower_mark_eV": -2.4, "upper_mark_eV": -1.2}, "In 5s": {"electrons_per_atom": 1.1, "centre_eV": -5.75, "lower_mark_eV": -7.2, "upper_mark_eV": -3.2}, "In 5p": {"electrons_per_atom": 2.2, "centre_eV": -1.99, "lower_mark_eV": -4.8, "upper_mark_eV": -0.5}}, "states_at_the_fermi_level_per_eV_per_atom": 0.54, "mean_states_per_eV_per_atom_in_ranges_from_the_fermi_level": {"−1.5 to 0 eV": 0.75, "−0.3 to 0 eV": 0.57, "0 to 0.3 eV": 0.54, "0 to 1.5 eV": 0.67}, "shares_at_the_fermi_level_percent": {"Sm 5d": 60, "In 5p": 22, "Ni 3d": 9, "In 5s": 2, "the rest": 7}, "states_at_the_fermi_level_per_eV_per_atom_of_its_element": {"Sm 5d": 0.71, "Ni 3d": 0.28, "In 5s": 0.035, "In 5p": 0.31}}, "ground_state": {"method": "r²SCAN", "program": "our DFT code", "energy_above_hull_meV_per_atom": 0, "magnetic_order_without_4f_moments": "none"}, "notes_on_the_results": {"notes": ["Within 1.5 eV of the Fermi level the density of states, per eV and atom and averaged over about 0.1 eV, is highest (1.14) at the lower end of that range. Within 1.5 eV of the Fermi level it is lowest (0.52) at −0.05 eV."]}, "run_times": {"this_property": ["Our DFT code, r²SCAN single point with density of states (24 atoms, 90 k-points, 648-point k-mesh for the density of states): 2.4 min on 16 vCPUs (AMD EPYC)."]}}